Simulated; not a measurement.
{"formula": "BaAsN", "space_group": "C2/m", "property": "relaxed structure and formation energy", "method": {"name": "r²SCAN+rVV10", "program": "dft"}, "notes": ["A learned potential took the relaxation's first steps, and DFT finished it. No distortion of lower symmetry was looked for, except any that an order of spins or orbitals brings, so the crystal may be unstable against one.", "The hull is built from a list of measured and predicted phases of these elements, in the same method. Most of those were relaxed by a learned potential and then loosely by DFT, which in a few left the potential's cell as it was.", "The states at the Fermi level are averaged over about 0.1 eV.", "The formation energy is relative to bcc Ba, grey As and N₂ molecules.", "Our list of phases has no other structure of this formula, so none was compared."], "structure": {"cell": {"a": 9.622, "b": 7.631, "c": 4.899, "beta": 118.39}, "sites": [["Ba", "4i", 0.2354, 0, 0.7226], ["As", "4g", 0, 0.1599, 0], ["N", "4i", 0.4541, 0, 0.3751]], "relaxed_in": "r²SCAN+rVV10", "before_relaxation": {"source": "a calculated one from the Alexandria database", "space_group": "C2/m", "cell": {"a": 9.815, "b": 7.801, "c": 4.87, "beta": 117.67}, "sites": [["Ba", "4i", 0.2376, 0, 0.7267], ["As", "4g", 0, 0.1582, 0], ["N", "4i", 0.4551, 0, 0.3724]]}}, "values": {"formation_energy_eV_per_atom": -0.854, "energy_above_hull_meV_per_atom": 50, "cohesive_energy_eV_per_atom": 4.22, "band_gap_eV": 0.0, "states_at_fermi_level_per_eV_per_atom": 0.43, "unenhanced_sommerfeld_coefficient_mJ_per_K2_per_mol_of_atoms": 1.01, "density_g_per_cm3": 4.75, "volume_Å3_per_atom": 26.37, "magnetic_order": "none", "dimensions_of_bonding": 3, "is_polar": false, "nearest_neighbours_Å": {"N–N": 1.12, "As–As": 2.44, "Ba–N": 2.87}, "neighbours": {"Ba": "3 N (1 at 2.87, 1 at 3.24 and 1 at 3.28 Å) and 6 As (2 at 3.38, 2 at 3.39 and 2 at 3.43 Å)", "As": "1 As at 2.44 Å and 6 Ba (2 at 3.38, 2 at 3.39 and 2 at 3.43 Å)", "N": "1 N at 1.12 Å and 3 Ba (1 at 2.87, 1 at 3.24 and 1 at 3.28 Å)"}, "shortest_distances_of_other_pairs_Å": {"Ba–Ba": 3.99}, "lowest_mixture_of_other_formulas": [{"formula": "Ba3As4", "space_group": "Fdd2", "share_of_atoms": 0.583, "formation_energy_eV_per_atom": -1.213, "structure_is_by_analogy": true}, {"formula": "BaN2", "space_group": "C2/c", "share_of_atoms": 0.25, "formation_energy_eV_per_atom": -0.758, "structure_is_from": "the Materials Project"}, {"formula": "N2", "space_group": "P4_2/mnm", "share_of_atoms": 0.167, "formation_energy_eV_per_atom": -0.047, "structure_is_from": "the Materials Project"}], "energy_above_that_mixture_meV_per_atom": 50}, "notes_on_the_results": {"notes": ["Through its 6 As and 3 N, Ba shares faces with 4 Ba, edges with 7 Ba, and corners with 8 Ba.", "No lower state came from starting with parallel or opposed spins."], "on_the_method": {"known_error": "On compounds with a large volume per atom in our tests, it missed measured formation enthalpies by 0.06 eV per atom and volumes by 1.7% on average. Its competing phases and elements may have used any of our builds. Put on one zero, their energies agreed within 0.13 meV per atom in nine of ten, but about one magnetic run in fifty ended in another state."}}, "run_times": {"relaxation_and_ground_state": ["The learned potential PET-MAD, first guess at the structure, which DFT may not use (6 atoms): 15 s on 4 vCPUs (AMD EPYC).", "r²SCAN+rVV10 single point, 3 runs (6 atoms): from 10 s (256 k-points, light settings) to 16 s (224 k-points, light settings) on 4 vCPUs (Intel Xeon), summing to 40 s.", "r²SCAN+rVV10 single point, 8 runs: from 7 s (6 atoms, 224 k-points, spin-polarised, light settings) to 16 s (12 atoms, 112 k-points, spin-polarised, light settings) on 16 vCPUs (Intel Xeon), summing to 85 s.", "r²SCAN+rVV10 relaxation (6 atoms, 256 k-points, 6 steps): 14 s on 16 vCPUs (Intel Xeon).", "r²SCAN+rVV10 single point with band energies (6 atoms, 288 k-points, bands at 398 k-points): 15 s on 16 vCPUs (Intel Xeon).", "Together these used 34 vCPU-minutes."]}}